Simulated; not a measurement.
{"formula": "NaAs", "space_group": "P2_1/c", "property": "electronic permittivity and Born charges", "method": {"name": "HSE06 perturbation theory, with the ions held, on the structure from r²SCAN", "program": "dft", "known_error": "In our tests of HSE06 on 19 crystals without moments, the electronic permittivity was typically 2% from the measured one, and at worst 35% too low."}, "notes": ["The indices and the reflectance, at normal incidence, hold well below the gap and above the vibrations, and the polarisability is by Clausius and Mossotti's relation. A single permittivity is a mean over directions, and the single index and the reflectance follow from the mean electronic permittivity. The principal indices are listed lowest first, and the birefringence is their spread.", "Tensors have x along a and y in the plane of a and b, and a Born tensor is that of the atom at its site's listed position, with a row for each direction of the field. An element's sites are numbered in the structure's order.", "The structure's stability wasn't tested in HSE06."], "caution": "Some of these results are doubtful; see the notes after them.", "structure": {"cell": {"a": 6.226, "b": 5.848, "c": 11.52, "beta": 116.74}, "sites": [["Na", "4e", 0.2193, 0.11, 0.3301], ["Na", "4e", 0.2348, 0.6627, 0.5323], ["As", "4e", 0.3138, 0.161, 0.619], ["As", "4e", 0.3188, 0.6068, 0.2888]], "relaxed_in": "r²SCAN", "starting_structure": "a calculated one from the Materials Project"}, "values": {"electronic_permittivity": 8.17, "refractive_index": 2.86, "principal_refractive_indices": [2.63, 2.772, 3.149], "birefringence": 0.52, "reflectance_below_the_gap": 0.232, "electronic_polarisability_Å3_per_formula_unit": 7.88, "electronic_permittivity_tensor": [[7.54, 0, 0.3], [0, 9.92, 0], [0.3, 0, 7.06]], "born_charges_e": [{"site": "Na1", "mean": 1.17, "tensor": [[1.36, 0, -0.06], [-0.05, 1.18, -0.06], [-0.17, 0.08, 0.98]]}, {"site": "Na2", "mean": 1.2, "tensor": [[1.0, -0.07, -0.01], [-0.18, 1.24, 0.06], [0.07, -0.08, 1.36]]}, {"site": "As1", "mean": -1.15, "tensor": [[-0.92, 0.5, -0.09], [0.3, -1.2, -0.04], [-0.12, -0.23, -1.32]]}, {"site": "As2", "mean": -1.22, "tensor": [[-1.44, 0.25, 0.16], [0.15, -1.22, 0.05], [0.22, 0.42, -1.02]]}]}, "ground_state": {"method": "r²SCAN", "program": "dft", "energy_above_hull_meV_per_atom": 0, "magnetic_order": "none"}, "notes_on_the_results": {"notes": ["Where the gap without exact exchange is narrow or closed, as it is here, HSE06's electronic permittivity can be far off.", "The remaining notes are on the crystal's structure and ground state.", "At its size, the gap in r²SCAN is typically 20 to 40% too narrow, by our tests, and can be under half the real one."]}, "run_times": {"this_property": ["HSE06 single point (16 atoms, 24 k-points): 27 s on 16 vCPUs (AMD EPYC).", "HSE06 DFPT permittivity and Born charges with their ground state (16 atoms, 24 k-points, further k-points of its own for the field's response): 8.7 min on 32 vCPUs (AMD EPYC).", "Together these used 4.7 vCPU-hours."]}}